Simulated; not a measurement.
{"formula": "CsNaMoS4", "space_group": "P2_1/m", "property": "electric field gradients and quadrupole couplings", "method": {"name": "r²SCAN+rVV10", "program": "dft", "known_error": "In our tests on 74 crystals, 83 quadrupole couplings of various elements lay typically 10% from the measured ones, and within 25% four times in five, though small ones can be far off."}, "notes": ["The gradients are for atoms at rest. Vzz is the tensor's principal value of largest size. A coupling is the size of eQVzz/h, for the isotope's tabulated quadrupole moment Q (Stone, IAEA, INDC(NDS)-0833, 2021). A site's number counts its element's sites in the structure's order.", "The remaining notes are on the crystal's structure and ground state.", "The gap in r²SCAN+rVV10 is typically 20 to 30% too narrow, by our tests."], "caution": "Some of these results are doubtful; see the notes after them.", "values": {"sites": {"Cs": {"Vzz_1e21_V_per_m2": 4.1, "asymmetry": 0.9, "isotope": "133Cs", "quadrupole_coupling_size_MHz": 0.34, "highest_NQR_line_MHz": 0.067}, "Na": {"Vzz_1e21_V_per_m2": 0.52, "asymmetry": 0.67, "Vzz_axis": "along b", "isotope": "23Na", "quadrupole_coupling_size_MHz": 1.31, "highest_NQR_line_MHz": 0.705}, "Mo": {"Vzz_1e21_V_per_m2": -1.47, "asymmetry": 0.92, "isotope": "95Mo", "quadrupole_coupling_size_MHz": 0.783, "highest_NQR_line_MHz": 0.21}, "S1": {"Vzz_1e21_V_per_m2": 0.88, "asymmetry": 0.18, "isotope": "33S", "quadrupole_coupling_size_MHz": 1.47, "highest_NQR_line_MHz": 0.738}, "S2": {"Vzz_1e21_V_per_m2": 1.34, "asymmetry": 0.55, "isotope": "33S", "quadrupole_coupling_size_MHz": 2.25, "highest_NQR_line_MHz": 1.18}, "S3": {"Vzz_1e21_V_per_m2": -1.45, "asymmetry": 0.65, "isotope": "33S", "quadrupole_coupling_size_MHz": 2.43, "highest_NQR_line_MHz": 1.3}}}, "structure": {"cell": {"a": 6.252, "b": 6.964, "c": 9.738, "beta": 110.89}, "sites": [["Cs", "2e", 0.1906, 0.25, 0.4147], ["Na", "2e", 0.2899, 0.25, 0.9696], ["Mo", "2e", 0.6846, 0.25, 0.8141], ["S", "2e", 0.8939, 0.25, 0.0465], ["S", "2e", 0.8931, 0.25, 0.6745], ["S", "4f", 0.5392, 0.4974, 0.2327]], "relaxed_in": "r²SCAN+rVV10", "starting_structure": "a calculated one from the Alexandria database"}, "ground_state": {"method": "r²SCAN+rVV10", "program": "dft", "energy_above_hull_meV_per_atom": 34, "magnetic_order": "none"}, "notes_on_the_results": {"notes": ["Where the asymmetry is near 1, Vzz's sign and axis say little."]}, "run_times": {"this_property": ["r²SCAN+rVV10 single point with electric field gradients (14 atoms, 96 k-points): 13 s on 16 vCPUs (Intel Xeon)."]}}